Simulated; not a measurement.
{"formula": "CdV2O6", "space_group": "C2/m", "property": "large polarons", "method": {"name": "r²SCAN, by Fröhlich's model and Feynman's solution of it, from the band masses, the Born charges and the vibrations at Γ", "program": "dft", "known_error": "In our tests on six simple semiconductors and halides, the electrons' coupling lay within 20% of the value that follows from measurements in five (listed by Devreese, arXiv:cond-mat/0004497) and was half of it in CuCl (whose measured phonon we took from memory), and holes, edges of d or f bands and compounds of Pb, Bi or Po weren't tested."}, "notes": ["Masses are in electron masses, at the polar phonons' energy from each band edge, and α is the Fröhlich coupling. The model leaves out short-range forces, which can trap a carrier whatever its α.", "Here k is in the reciprocal vectors of the cell that is given.", "The remaining notes are on the crystal's structure and ground state.", "In our tests on thirteen oxides of pentavalent V, the gap in r²SCAN was from 13% narrower than the measured one to 30% wider, and more often wider."], "structure": {"cell": {"a": 9.895, "b": 3.593, "c": 7.074, "beta": 102.87}, "sites": [["Cd", "2a", 0, 0, 0], ["V", "4i", 0.2346, 0, 0.674], ["O", "4i", 0.0844, 0, 0.7325], ["O", "4i", 0.2477, 0, 0.3963], ["O", "4i", 0.3605, 0, 0.8777]], "relaxed_in": "r²SCAN", "starting_structure": "a calculated one from the Materials Project"}, "values": {"electron_frohlich_coupling": 5.04, "electron_polaron_binding_meV": 345, "electron_polaron_mass_m_e": null, "hole_frohlich_coupling": null, "hole_polaron_binding_meV": null, "hole_polaron_mass_m_e": null, "mean_longitudinal_polar_phonon_meV": 65}, "ground_state": {"method": "r²SCAN", "program": "dft", "energy_above_hull_meV_per_atom": 0, "magnetic_order": "none"}, "notes_on_the_results": {"notes": ["ε∞ is 4.34 and ε₀ is 11.8, and 1/ε∞ − 1/ε₀, as a mean over directions, is 0.142. The longitudinal polar modes that screen most lie between 21 and 124 meV. One mean stands for them only roughly.", "Electrons, at the zone-boundary point k = (0.5, 0.5, 0): the conductivity mass is 4.1, and α uses ⟨√m⟩² = 5.2. Summed over the polar modes, α is 5.04, and with a mean phonon of 64 meV the length √(ħ/2mω) is 3.4 Å. The polaron is bound by 345 meV, and its mass is 32. With the band's anisotropy, the coupling is taken to add to the polaron's mass as α = 6.20 would in a round band. By direction and band, the masses run from about 2.1 to 20 or more, so one mass stands for them only roughly. The polaron's mass counts as no value, since at so strong a coupling it rises steeply with any error in α, and the carrier may trap itself.", "Holes, at the zone-boundary point k = (0.5, 0.5, 0): the conductivity mass is 3.0, and α uses ⟨√m⟩² = 4.2. Summed over the polar modes, α is 4.41, and with a mean phonon of 66 meV the length √(ħ/2mω) is 3.7 Å. The polaron is bound by 311 meV, and its mass is 21. With the band's anisotropy, the coupling is taken to add to the polaron's mass as α = 5.99 would in a round band. By direction and band, the masses run from about 1.4 to 22 or more, so one mass stands for them only roughly. The polaron's mass is unsure, since at so strong a coupling it rises steeply with any error in α, and the carrier may trap itself. None of these numbers for the holes counts as a value, since in r²SCAN another valley at a point near k = (1, 0.24, −0.5), or a flat stretch of the band, lies within 0.05 eV of their edge, and the model leaves that out."]}, "run_times": {"this_property": ["r²SCAN DFPT Γ-point phonons, permittivity and Born charges with their ground state (9 atoms, 120 k-points, further k-points of its own for the field's response): 27 s on 16 vCPUs (Intel Xeon).", "r²SCAN single point with band energies (9 atoms, 100 k-points, bands at 189 k-points): 8 s on 16 vCPUs (Intel Xeon).", "r²SCAN single point with band energies, 3 runs (9 atoms, 100 k-points): from 9 s (bands at 15 k-points) to 12 s (bands at 54 k-points) on 4 vCPUs (Intel Xeon), summing to 33 s.", "Together these used 12 vCPU-minutes."]}}